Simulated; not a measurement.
{"formula": "CeAu2Al2", "space_group": "P4/nmm", "property": "Raman spectrum", "method": {"name": "harmonic modes at Γ, from force constants by displacements in r²SCAN", "program": "The DFT code, with our own scripts for the modes and their symmetries", "known_error": "In our tests on 8 metals, half of 23 measured Raman lines were met within 2.1%, but three were 13 to 15% off."}, "notes": ["The lines' areas aren't calculated.", "The magnetic order has less symmetry than the atoms, and the modes are averaged over its domains, so any splitting that it causes is left out.", "Scattering by magnons is left out.", "The k-points can move a metal's low modes far: in our tests a denser mesh raised one by half in one metal, and made a large imaginary one real in another.", "The values leave out spin–orbit coupling.", "The remaining notes are on the crystal's structure and ground state.", "r²SCAN leaves the 4f electron of trivalent Ce at the Fermi level, which can make an insulator a metal. A partly filled 4f shell has several states in r²SCAN, and a calculation can end in one that is up to 0.1 eV per atom above the lowest.", "r²SCAN can give a metal moments that are too large, or that the real one lacks, and can choose the wrong order."], "caution": "Some of these results are doubtful; see the notes after them.", "values": {"lines_allowed_by_symmetry": 10, "strongest_line_cm-1": null, "strongest_line_percent_of_area": null, "strongest_line_efficiency_1e-9_per_cm_per_sr": null, "total_efficiency_1e-9_per_cm_per_sr": null, "lines": [{"frequency_cm-1": 56, "symmetry": "Eg", "kinetic_energy_and_motion": "Au 86%"}, {"frequency_cm-1": 65, "symmetry": "Eg", "kinetic_energy_and_motion": "Au 89%"}, {"frequency_cm-1": 69, "symmetry": "B1g", "kinetic_energy_and_motion": "Au 100%"}, {"frequency_cm-1": 93, "symmetry": "Eg", "kinetic_energy_and_motion": "Ce 90%"}, {"frequency_cm-1": 93, "symmetry": "A1g", "kinetic_energy_and_motion": "Ce 99%"}, {"frequency_cm-1": 106, "symmetry": "A1g", "kinetic_energy_and_motion": "Au 96%"}, {"frequency_cm-1": 243, "symmetry": "B1g", "kinetic_energy_and_motion": "Al 100%"}, {"frequency_cm-1": 270, "symmetry": "Eg", "kinetic_energy_and_motion": "Al 91%"}, {"frequency_cm-1": 287, "symmetry": "Eg", "kinetic_energy_and_motion": "Al 92%"}, {"frequency_cm-1": 321, "symmetry": "A1g", "kinetic_energy_and_motion": "Al 97%"}], "optical_modes_by_where_symmetry_allows_them": {"Raman": "3A1g + 2B1g + 5Eg", "infrared": "4A2u + 4Eu"}}, "structure": {"origin_choice": 2, "cell": {"a": 4.429, "c": 10.401}, "sites": [["Ce", "2c", 0.25, 0.25, 0.2502], ["Au", "2a", 0.75, 0.25, 0], ["Au", "2c", 0.25, 0.25, 0.6295], ["Al", "2b", 0.75, 0.25, 0.5], ["Al", "2c", 0.25, 0.25, 0.8708]], "relaxed_in": "r²SCAN", "starting_structure": "a calculated one from the Materials Project"}, "ground_state": {"method": "r²SCAN", "program": "dft", "energy_above_hull_meV_per_atom": 0, "magnetic_order": "antiferromagnetic"}, "notes_on_the_results": {"notes": ["In r²SCAN the crystal has no gap, so any laser would be in resonance.", "A separate calculation of its harmonic spectrum, by frozen waves, found no imaginary mode at its own wavevectors."]}, "run_times": {"this_property": ["r²SCAN finite-difference Γ-point phonons with their ground state (20 atoms, 216 k-points, spin-polarised): 25 min on 16 vCPUs (AMD EPYC)."]}}